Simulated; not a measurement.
{"formula": "MgPdSb", "space_group": "F-43m", "property": "optical response and colour of a metal", "method": {"name": "r²SCAN", "program": "dft", "known_error": "In our tests on 21 metals, its reflectance near 633 nm missed the measured one by 4 percentage points in the median, but by 19 to 28 in copper, TiN and AuAl₂, and in an earlier test by 38 in VN."}, "notes": ["The spectrum is that of independent particles, without local fields or spin–orbit coupling. The free electrons' damping isn't calculated, but taken as 0.1 eV. The transitions between bands are smeared by 0.1 eV, and their lifetimes, which would smooth peaks and dips, are left out.", "A reflectance is a flat surface's at normal incidence, and the colour is that of its mirror reflection in daylight. They and ε are means over polarisations. The film is free-standing and has that mean ε, and the sunlight is AM1.5G. The sphere is far smaller than the wavelength, and a value for a range is a mean over photon energy. The dip is the lowest clear local minimum from 390 to 750 nm, and its place is only rough.", "The lowest plasmon is taken as the first energy at which ε₁ rises through zero with an ε₂ under 2, or under 5 if that zero is sharp. The strongest peak of energy loss can lie far higher."], "values": {"unscreened_plasma_energy_of_free_electrons_eV": 6.27, "lowest_plasmon_eV": 2.14, "interband_onset_eV": null, "width_of_clear_window_above_plasmon_eV": 0.32, "reflectance_percent": {"450 nm": 26, "550 nm": 5, "633 nm": 65, "650 nm": 71}, "permittivity_at_633_nm": {"ε1": -2.7, "ε2": 1.4}, "dip_in_reflectance": {"wavelength_nm": 560, "reflectance_percent": 4}, "interband_ε2": {"0.5 eV": 18, "0.75 eV": 16, "1 eV": 5.0, "1.25 eV": 2.7, "1.5 eV": 1.8, "2 eV": 0.85, "3 eV": 6.2, "5 eV": 7.3}, "plasmonic_quality_−ε1/ε2_at_633_nm": 1.9, "colour_CIELAB": {"L*": 51, "a*": 58, "b*": -10, "C*": 59}, "sunlight_absorbed_by_an_opaque_piece_percent": 36, "daylight_through_a_10_nm_film_percent": 86, "absorption_of_a_small_sphere_in_water_um2_per_um3": {"400 to 700 nm": 25, "700 to 1350 nm": 6.7}, "mean_interband_ε2_from_800_to_2500_nm": 8.5}, "structure": {"cell": {"a": 6.295}, "sites": [["Mg", "4a", 0, 0, 0], ["Pd", "4c", 0.25, 0.25, 0.25], ["Sb", "4b", 0.5, 0.5, 0.5]], "relaxed_in": "r²SCAN", "starting_structure": "a calculated one from the Materials Project"}, "ground_state": {"method": "r²SCAN", "program": "dft", "energy_above_hull_meV_per_atom": 0, "magnetic_order": "none"}, "notes_on_the_results": {"notes": ["With the transitions between bands, the lowest plasmon lies at 2.14 eV, where the mean ε₁ rises through zero and ε₂, with the free electrons' part, is 1.1.", "Up to 8 eV, the mean ε₂ of the transitions between bands has local peaks of 17 at 3.6 eV and 6.9 at 7.3 eV. It is already over 1 at 0.3 eV, the lowest energy that is looked at, so no onset is given. But it falls under 1 higher up. Counting only energies below 5 eV, it stays there longest from 1.92 eV, and that stretch ends at 2.46 eV. It stays under 1 from the plasmon up to 2.46 eV, which is a clear window of 0.32 eV.", "Between 0.5 and 5 eV, a small sphere of it in water absorbs with its most prominent peak at 1.91 eV, where its cross-section for each volume is 130 μm² per μm³ and ε is −3.4 + 1.6i. The sphere's plasmon needs ε₁ near −3.5 and a small ε₂."]}, "run_times": {"this_property": ["r²SCAN single point with independent-particle optics (3 atoms, 1,024 k-points, 24 empty bands): 47 s on 4 vCPUs (Intel Xeon)."]}}